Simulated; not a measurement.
{"formula": "LiCoPdF6", "space_group": "P4_2nm", "property": "band gap", "method": {"name": "HSE06, without phonons or spin–orbit coupling", "program": "dft", "known_error": "In our tests on 44 magnetic insulators of 3d metals, HSE06 missed the measured gap, mostly an edge of absorption, by 0.7 eV on average, and was usually too wide."}, "notes": ["Whether the gap is direct is judged in the zone of the magnetic cell, which is twice as large as the crystal's primitive cell and folds its bands.", "HSE06 can hold up moments and open a false gap in a compound that is really a metal, as many with one d electron or a mixed valence are.", "The remaining notes are on the crystal's structure and ground state.", "r²SCAN+U can choose the wrong magnetic order, or give one to a crystal that really has none."], "values": {"band_gap_eV": 1.63, "gap_type": "indirect, but nearly direct", "least_direct_gap_eV": 1.65, "sizes_of_the_largest_moments_within_atomic_spheres_μB": {"Co": 2.62, "Pd": 0.65}}, "structure": {"cell": {"a": 4.608, "c": 9.648}, "sites": [["Li", "2a", 0, 0, 0], ["Co", "2a", 0, 0, 0.3412], ["Pd", "2a", 0, 0, 0.6724], ["F", "4c", 0.1987, 0.1987, 0.5027], ["F", "4c", 0.201, 0.201, 0.1728], ["F", "4c", 0.1991, 0.1991, 0.8415]], "relaxed_in": "r²SCAN+U (U = 2.3 eV on Co)", "starting_structure": "a calculated one from the Alexandria database"}, "ground_state": {"method": "r²SCAN+U", "program": "dft", "energy_above_hull_meV_per_atom": 18, "band_gap_eV": 0.52, "magnetic_order": "antiferromagnetic"}, "run_times": {"this_property": ["HSE06 single point with band energies (36 atoms, 32 k-points, bands at 2 k-points, spin-polarised): 1.8 min on 32 vCPUs (Intel Xeon)."]}}